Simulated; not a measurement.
{"formula": "InNb3O9", "space_group": "P2_1", "property": "Raman spectrum", "method": {"name": "harmonic modes at Γ, from force constants, Born charges and Raman tensors by perturbation theory in r²SCAN, with Placzek's formula for a powder's areas at 532 nm and 300 K, off resonance", "program": "The DFT code, with our own scripts for the modes, their symmetries and their areas", "known_error": "In our tests on 40 insulators, half of 110 measured Raman lines were met within 1.4%, and nine in ten within 7%; the line of largest area was the one that is measured strongest in 8 of 10 crystals (whose spectra we took from memory), and no efficiency was set against a measured one."}, "notes": ["Strongest means of largest area. Widths aren't calculated, and a narrow line may stand taller.", "Only a few kinds of bond are examined in naming a mode's motion, so it may also stretch others.", "Polar modes are given at their transverse frequencies, with only the Raman area that is scattered within about 15 cm⁻¹ of those. Their longitudinal and oblique waves scatter at other frequencies, and are left out of the lines, the total and the shares.", "Stability away from Γ wasn't calculated.", "The remaining notes are on the crystal's structure and ground state.", "In a wide-gap oxide of Ti, V, Nb, Ta, Mo or W, the gap in r²SCAN is typically 0 to 15% below the measured edge of absorption, by our tests."], "caution": "Some of these results are doubtful; see the notes after them.", "structure": {"cell": {"a": 5.095, "b": 7.496, "c": 8.265, "beta": 91.67}, "sites": [["In", "2a", 0.0255, 0, 0.4447], ["Nb", "2a", 0.0096, 0.1989, 0], ["Nb", "2a", 0.4703, 0.7595, 0.6941], ["Nb", "2a", 0.482, 0.243, 0.7011], ["O", "2a", 0.1183, 0.9743, 0.9759], ["O", "2a", 0.1535, 0.6569, 0.7815], ["O", "2a", 0.1513, 0.2956, 0.7919], ["O", "2a", 0.248, 0.2903, 0.4734], ["O", "2a", 0.2661, 0.6808, 0.4715], ["O", "2a", 0.3224, 0.2919, 0.1246], ["O", "2a", 0.3306, 0.6679, 0.1184], ["O", "2a", 0.3201, 0.988, 0.6512], ["O", "2a", 0.3877, 0.9856, 0.3156]], "relaxed_in": "r²SCAN", "starting_structure": "a calculated one from the Alexandria database"}, "values": {"lines_allowed_by_symmetry": 75, "strongest_line_cm-1": 57, "strongest_line_percent_of_area": 14, "strongest_line_efficiency_1e-9_per_cm_per_sr": 650, "total_efficiency_1e-9_per_cm_per_sr": 4600, "lines": [{"frequency_cm-1": 57, "symmetry": "A", "area_percent_of_strongest": 100, "kinetic_energy_and_motion": "In 47%, Nb 38%, O 16%"}, {"frequency_cm-1": 82, "symmetry": "A", "area_percent_of_strongest": 4, "kinetic_energy_and_motion": "Nb 73%, O 17%"}, {"frequency_cm-1": 84, "symmetry": "B", "area_percent_of_strongest": 27, "kinetic_energy_and_motion": "Nb 51%, In 37%"}, {"frequency_cm-1": 87, "symmetry": "A", "area_percent_of_strongest": 33, "kinetic_energy_and_motion": "In 65%, Nb 28%"}, {"frequency_cm-1": 101, "symmetry": "A", "area_percent_of_strongest": 11, "kinetic_energy_and_motion": "Nb 53%, O 29%, In 18%"}, {"frequency_cm-1": 105, "symmetry": "B", "area_percent_of_strongest": 3, "kinetic_energy_and_motion": "Nb 50%, In 40%"}, {"frequency_cm-1": 119, "symmetry": "A", "area_percent_of_strongest": 18, "kinetic_energy_and_motion": "Nb 65%, In 27%"}, {"frequency_cm-1": 123, "symmetry": "B", "area_percent_of_strongest": 11, "kinetic_energy_and_motion": "In 74%"}, {"frequency_cm-1": 144, "symmetry": "B", "area_percent_of_strongest": 2, "kinetic_energy_and_motion": "O 51%, Nb 36%"}, {"frequency_cm-1": 153, "symmetry": "A", "area_percent_of_strongest": 17, "kinetic_energy_and_motion": "In 38%, O 32%, Nb 31%"}, {"frequency_cm-1": 167, "symmetry": "A", "area_percent_of_strongest": 8, "kinetic_energy_and_motion": "Nb 53%, O 45%"}, {"frequency_cm-1": 171, "symmetry": "B", "area_percent_of_strongest": 1, "kinetic_energy_and_motion": "O 52%, Nb 48%"}, {"frequency_cm-1": 175, "symmetry": "B", "area_percent_of_strongest": 1, "kinetic_energy_and_motion": "Nb 68%, O 27%"}, {"frequency_cm-1": 177, "symmetry": "A", "area_percent_of_strongest": 4, "kinetic_energy_and_motion": "O 58%, In 22%, Nb 21%"}, {"frequency_cm-1": 186, "symmetry": "B", "area_percent_of_strongest": 2, "kinetic_energy_and_motion": "Nb 45%, In 31%, O 24%"}, {"frequency_cm-1": 194, "symmetry": "B", "area_percent_of_strongest": 5, "kinetic_energy_and_motion": "O 55%, Nb 36%"}, {"frequency_cm-1": 198, "symmetry": "A", "area_percent_of_strongest": 29, "kinetic_energy_and_motion": "O 66%, Nb 18%, In 16%"}, {"frequency_cm-1": 200, "symmetry": "A", "area_percent_of_strongest": 11, "kinetic_energy_and_motion": "O 51%, Nb 46%"}, {"frequency_cm-1": 208, "symmetry": "A", "area_percent_of_strongest": 5, "kinetic_energy_and_motion": "O 57%, Nb 36%"}, {"frequency_cm-1": 210, "symmetry": "B", "area_percent_of_strongest": 3, "kinetic_energy_and_motion": "O 63%, Nb 34%"}, {"frequency_cm-1": 216, "symmetry": "B", "area_percent_of_strongest": "<1", "kinetic_energy_and_motion": "O 84%"}, {"frequency_cm-1": 225, "symmetry": "A", "area_percent_of_strongest": 4, "kinetic_energy_and_motion": "O 59%, Nb 39%"}, {"frequency_cm-1": 233, "symmetry": "A", "area_percent_of_strongest": 3, "kinetic_energy_and_motion": "O 51%, Nb 43%"}, {"frequency_cm-1": 238, "symmetry": "B", "area_percent_of_strongest": 1, "kinetic_energy_and_motion": "O 81%, Nb 19%"}, {"frequency_cm-1": 252, "symmetry": "A", "area_percent_of_strongest": 4, "kinetic_energy_and_motion": "O 74%, Nb 23%"}, {"frequency_cm-1": 256, "symmetry": "B", "area_percent_of_strongest": 2, "kinetic_energy_and_motion": "Nb 55%, O 39%"}, {"frequency_cm-1": 265, "symmetry": "A", "area_percent_of_strongest": 14, "kinetic_energy_and_motion": "Nb 51%, O 46%"}, {"frequency_cm-1": 272, "symmetry": "B", "area_percent_of_strongest": 4, "kinetic_energy_and_motion": "O 50%, Nb 44%"}, {"frequency_cm-1": 275, "symmetry": "B", "area_percent_of_strongest": 1, "kinetic_energy_and_motion": "O 83%"}, {"frequency_cm-1": 278, "symmetry": "A", "area_percent_of_strongest": 12, "kinetic_energy_and_motion": "O 84%, Nb 15%"}, {"frequency_cm-1": 288, "symmetry": "B", "area_percent_of_strongest": 4, "kinetic_energy_and_motion": "O 80%, Nb 20%"}, {"frequency_cm-1": 295, "symmetry": "A", "area_percent_of_strongest": 4, "kinetic_energy_and_motion": "O 90%"}, {"frequency_cm-1": 301, "symmetry": "A", "area_percent_of_strongest": 5, "kinetic_energy_and_motion": "O 88%"}, {"frequency_cm-1": 313, "symmetry": "B", "area_percent_of_strongest": 2, "kinetic_energy_and_motion": "O 67%, Nb 29%"}, {"frequency_cm-1": 315, "symmetry": "A", "area_percent_of_strongest": 6, "kinetic_energy_and_motion": "O 83%, Nb 17%"}, {"frequency_cm-1": 317, "symmetry": "B", "area_percent_of_strongest": 2, "kinetic_energy_and_motion": "O 90%"}, {"frequency_cm-1": 326, "symmetry": "A", "area_percent_of_strongest": 20, "kinetic_energy_and_motion": "O 77%, Nb 22%; stretches Nb–O"}, {"frequency_cm-1": 327, "symmetry": "B", "area_percent_of_strongest": 6, "kinetic_energy_and_motion": "O 70%, Nb 22%"}, {"frequency_cm-1": 340, "symmetry": "B", "area_percent_of_strongest": 1, "kinetic_energy_and_motion": "O 87%"}, {"frequency_cm-1": 346, "symmetry": "A", "area_percent_of_strongest": 2, "kinetic_energy_and_motion": "O 95%"}, {"frequency_cm-1": 360, "symmetry": "A", "area_percent_of_strongest": 12, "kinetic_energy_and_motion": "O 87%"}, {"frequency_cm-1": 362, "symmetry": "B", "area_percent_of_strongest": 2, "kinetic_energy_and_motion": "O 93%"}, {"frequency_cm-1": 372, "symmetry": "B", "area_percent_of_strongest": 1, "kinetic_energy_and_motion": "O 84%, Nb 15%"}, {"frequency_cm-1": 379, "symmetry": "A", "area_percent_of_strongest": 5, "kinetic_energy_and_motion": "O 93%"}, {"frequency_cm-1": 384, "symmetry": "B", "area_percent_of_strongest": 2, "kinetic_energy_and_motion": "O 93%"}, {"frequency_cm-1": 391, "symmetry": "A", "area_percent_of_strongest": 4, "kinetic_energy_and_motion": "O 70%, Nb 30%; stretches Nb–O"}, {"frequency_cm-1": 396, "symmetry": "B", "area_percent_of_strongest": 6, "kinetic_energy_and_motion": "O 82%, Nb 18%"}, {"frequency_cm-1": 401, "symmetry": "A", "area_percent_of_strongest": 2, "kinetic_energy_and_motion": "O 89%"}, {"frequency_cm-1": 415, "symmetry": "B", "area_percent_of_strongest": 5, "kinetic_energy_and_motion": "O 91%"}, {"frequency_cm-1": 417, "symmetry": "B", "area_percent_of_strongest": 1, "kinetic_energy_and_motion": "O 85%"}, {"frequency_cm-1": 428, "symmetry": "A", "area_percent_of_strongest": 2, "kinetic_energy_and_motion": "O 91%"}, {"frequency_cm-1": 434, "symmetry": "A", "area_percent_of_strongest": 4, "kinetic_energy_and_motion": "O 95%"}, {"frequency_cm-1": 438, "symmetry": "B", "area_percent_of_strongest": "<1", "kinetic_energy_and_motion": "O 94%"}, {"frequency_cm-1": 452, "symmetry": "A", "area_percent_of_strongest": 10, "kinetic_energy_and_motion": "O 96%"}, {"frequency_cm-1": 454, "symmetry": "B", "area_percent_of_strongest": 5, "kinetic_energy_and_motion": "O 76%, Nb 24%"}, {"frequency_cm-1": 474, "symmetry": "A", "area_percent_of_strongest": 8, "kinetic_energy_and_motion": "O 86%; stretches Nb–O"}, {"frequency_cm-1": 485, "symmetry": "B", "area_percent_of_strongest": 4, "kinetic_energy_and_motion": "O 91%"}, {"frequency_cm-1": 499, "symmetry": "A", "area_percent_of_strongest": 8, "kinetic_energy_and_motion": "O 94%"}, {"frequency_cm-1": 524, "symmetry": "B", "area_percent_of_strongest": 4, "kinetic_energy_and_motion": "O 95%; stretches Nb–O"}, {"frequency_cm-1": 560, "symmetry": "B", "area_percent_of_strongest": 3, "kinetic_energy_and_motion": "O 89%; stretches Nb–O"}, {"frequency_cm-1": 560, "symmetry": "A", "area_percent_of_strongest": 4, "kinetic_energy_and_motion": "O 92%; stretches Nb–O"}, {"frequency_cm-1": 575, "symmetry": "A", "area_percent_of_strongest": 11, "kinetic_energy_and_motion": "O 93%; stretches Nb–O"}, {"frequency_cm-1": 601, "symmetry": "B", "area_percent_of_strongest": 6, "kinetic_energy_and_motion": "O 91%; stretches Nb–O"}, {"frequency_cm-1": 606, "symmetry": "B", "area_percent_of_strongest": 5, "kinetic_energy_and_motion": "O 86%; stretches Nb–O"}, {"frequency_cm-1": 621, "symmetry": "A", "area_percent_of_strongest": 40, "kinetic_energy_and_motion": "O 92%; stretches Nb–O"}, {"frequency_cm-1": 633, "symmetry": "B", "area_percent_of_strongest": 7, "kinetic_energy_and_motion": "O 90%; stretches Nb–O"}, {"frequency_cm-1": 642, "symmetry": "A", "area_percent_of_strongest": 3, "kinetic_energy_and_motion": "O 85%; stretches Nb–O"}, {"frequency_cm-1": 672, "symmetry": "A", "area_percent_of_strongest": 32, "kinetic_energy_and_motion": "O 96%; stretches Nb–O"}, {"frequency_cm-1": 686, "symmetry": "A", "area_percent_of_strongest": 89, "kinetic_energy_and_motion": "O 91%; stretches Nb–O"}, {"frequency_cm-1": 715, "symmetry": "B", "area_percent_of_strongest": 4, "kinetic_energy_and_motion": "O 86%; stretches Nb–O"}, {"frequency_cm-1": 802, "symmetry": "B", "area_percent_of_strongest": 1, "kinetic_energy_and_motion": "O 97%; stretches Nb–O"}, {"frequency_cm-1": 820, "symmetry": "A", "area_percent_of_strongest": 1, "kinetic_energy_and_motion": "O 99%; stretches Nb–O"}, {"frequency_cm-1": 847, "symmetry": "B", "area_percent_of_strongest": 2, "kinetic_energy_and_motion": "O 94%; stretches Nb–O"}, {"frequency_cm-1": 919, "symmetry": "A", "area_percent_of_strongest": 21, "kinetic_energy_and_motion": "O 93%; stretches Nb–O"}, {"frequency_cm-1": 958, "symmetry": "B", "area_percent_of_strongest": "<1", "kinetic_energy_and_motion": "O 94%; stretches Nb–O"}], "optical_modes_by_where_symmetry_allows_them": {"Raman and infrared": "38A + 37B"}, "mean_electronic_permittivity": 5.41}, "ground_state": {"method": "r²SCAN", "program": "dft", "energy_above_hull_meV_per_atom": 58, "magnetic_order": "none"}, "notes_on_the_results": {"notes": ["The line at 686 cm⁻¹ is 89% as strong as the strongest, so a small error could make them change places.", "In the vibration at 57 cm⁻¹, with the largest move of an atom taken as 0.1 Å, the first-order changes of length include −0.02 to +0.03 Å for Nb–O (1.79 to 2.12 Å long, and changing most at 2.12) and −0.07 to +0.01 Å for In–O (2.14 to 2.46 Å long, and changing most at 2.46).", "For the three strongest lines, the sites with at least 15% of the kinetic energy are: In (47%) and Nb1 (23%) in the A line at 57 cm⁻¹; O1 (85%) in the A line at 686 cm⁻¹; O3 (39%) and O2 (24%) in the A line at 621 cm⁻¹. An element's sites are numbered in the structure's order."]}, "run_times": {"this_property": ["r²SCAN DFPT Γ-point phonons, permittivity and Born charges with their ground state (26 atoms, 36 k-points, further k-points of its own for the field's response): 7 s on one H100 GPU.", "r²SCAN DFPT Raman tensors and χ⁽²⁾ with their ground state (26 atoms, 18 k-points, 60-point k-mesh for the density and further k-points of its own for the field's response): 3.3 min on 16 vCPUs (AMD EPYC).", "Together these used 53 vCPU-minutes and 7 s of an H100."]}}